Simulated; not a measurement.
{"material": "amorphous Nb₅₈Zr₃₀Ti₇Hf₅ oxide", "family": "optical oxide films and glasses", "design": {"base": "Nb", "second": "Zr", "second_percent": 30, "third": "Ti", "third_percent": 7, "fourth": "Hf", "fourth_percent": 5}, "nominal_atomic_percent": {"Hf": 1.52, "Nb": 17.63, "O": 69.6, "Ti": 2.13, "Zr": 9.12}, "method": "One cell of this glass, which learned potentials quenched from the melt and DFT then relaxed. One cell's values scatter about the glass's. Springs kept the hot anions from pairing. So fast a quench leaves more disorder than a real glass has, and the composition may really crystallise or unmix. VASP then calculated the cells in r²SCAN+rVV10 at one k-point, without spin. A cell counts as relaxed if no force is over 0.15 eV/Å. A learned potential proposes how the ions follow a strain or a field, and directions in which it slides are pinned. That can leave one cell's modulus a fifth too high. The moduli are Voigt's averages, an upper bound. Neighbours are counted within 1.32 times the cation's usual distance to its three nearest anions, and their means are over the cations. The mean bond length averages each kind of bond's median. The formation energy is from the elements' crystals and molecules, whose runs had their own cutoff and k-meshes, with no correction. The electrons' responses are plain r²SCAN's. The spectrum is of independent electrons on a finer mesh, with the empty bands raised by HSE06's shift. Tauc's line is fitted where α is 30,000 to 200,000 per cm, and no gap is given where it ends well below the cells' lowest transitions. The index is at 633 nm, from ε∞ in a finite field, with that spectrum's dispersion.", "check_against_measurements": {"summary": "Against measurements on dense films and bulk glasses of oxides and oxynitrides, this method's mean error, and its root-mean-square error in a change, were: density 1% low and 5% (45 cases); Young's modulus 18% low and 21% (29 cases); index 1% high and 3% (34 cases); dielectric constant κ 3% low and 37% (76 cases); Tauc gap 13% low and 23% (31 cases, and 1 with no value). Over amorphous materials of all sorts, they were 1% high and 2% for 50 bond lengths, and 1% high and 13% for 53 coordination numbers. No formation energy or thermal conductivity was compared.", "properties": {"density": {"bar": "met", "least_change_taken_as_resolved": "12%"}, "Young's modulus": {"bar": "missed, with an error in a change of 21% (23% among films), against a bar of 11% and 64% for predicting no change", "least_change_taken_as_resolved": "26%"}, "refractive index": {"bar": "missed, with an error in a change of 4.1% among films, against a bar of 3.5% and 19% for predicting no change", "least_change_taken_as_resolved": "7%"}, "dielectric constant κ": {"bar": "missed, with an error in a change of 37% (45% among films), against a bar of 15% and 90% for predicting no change", "least_change_taken_as_resolved": "57%"}, "Tauc gap": {"bar": "missed, with an error in a change of 23%, against a bar of 9% and 39% for predicting no change", "least_change_taken_as_resolved": "26%"}, "mean bond length": {"bar": "missed, with an error in a change of 2.7% among films, against a bar of 2% and 22% for predicting no change", "least_change_taken_as_resolved": "4%"}, "mean coordination number": {"bar": "missed, with an error in a change of 13% (15% among films), against a bar of 10% and 69% for predicting no change", "least_change_taken_as_resolved": "17%"}}}, "known_limit": "In the comparison with measurements, five of nine films with much La or Zr had a calculated κ of 1.6 to 1.8 times the measured one, though two of LaLuO₃ had a third too little. So a rise in κ that comes from adding either may not be real.", "atoms_in_the_cell": {"Hf": 2, "Nb": 18, "O": 71, "Ti": 2, "Zr": 9}, "density_g_per_cm3": 5.056, "youngs_modulus_gpa": 91.234, "mean_coordination": 5.968, "mean_bond_length_angstrom": 2.023, "formation_energy_ev_per_atom": -3.15, "static_dielectric_constant": 24.197, "refractive_index": 2.212, "tauc_gap_ev": 4.295, "bulk_modulus_gpa": 88.107, "shear_modulus_gpa": 34.365, "electronic_dielectric_constant": 4.659, "hse06_gap_between_levels_at_gamma_ev": 4.326, "failures": [], "structure_from_the_learned_potential": {"cubic_cell_side_angstrom": 11.012, "positions_angstrom": {"Hf": [[8.535, 8.529, 10.73], [3.034, 10.835, 5.545]], "Nb": [[2.193, 6.49, 6.308], [10.253, 0.494, 1.296], [5.417, 9.65, 1.367], [1.111, 1.055, 8.061], [6.486, 7.123, 3.813], [8.387, 1.019, 8.942], [2.573, 0.311, 0.015], [10.037, 8.019, 3.13], [6.2, 0.157, 5.721], [7.544, 5.071, 10.453], [10.064, 4.434, 3.936], [0.318, 6.556, 9.239], [5.742, 3.054, 8.042], [2.237, 3.055, 5.632], [2.769, 8.321, 3.562], [4.591, 4.796, 1.469], [9.443, 0.606, 4.147], [7.635, 9.09, 7.507]], "O": [[1.193, 7.938, 2.485], [2.346, 6.511, 4.466], [3.86, 6.487, 7.042], [1.054, 7.568, 7.474], [2.275, 10.078, 3.842], [8.335, 3.929, 0.838], [9.783, 9.948, 2.91], [5.684, 1.655, 6.685], [0.472, 3.181, 9.155], [9.939, 10.026, 0.179], [5.639, 5.512, 3.285], [1.445, 7.597, 10.865], [0.51, 2.356, 6.711], [8.234, 9.97, 9.206], [9.26, 2.478, 4.273], [6.75, 9.156, 5.713], [2.653, 1.754, 4.183], [10.5, 3.476, 2.131], [9.014, 4.059, 9.488], [4.645, 10.176, 6.645], [2.816, 1.565, 6.713], [6.661, 1.724, 9.215], [2.452, 1.594, 9.53], [3.906, 3.996, 5.394], [6.19, 5.637, 0.715], [10.777, 5.99, 3.009], [10.048, 10.774, 5.637], [10.23, 5.724, 8.104], [3.19, 6.069, 1.633], [6.324, 4.462, 9.251], [0.06, 8.21, 4.817], [8.747, 2.277, 7.613], [9.241, 1.514, 10.593], [10.466, 0.493, 8.45], [1.258, 10.31, 1.025], [5.842, 3.054, 1.72], [10.755, 5.619, 10.863], [8.665, 1.172, 2.077], [7.557, 0.394, 4.395], [5.641, 0.35, 1.945], [1.402, 10.568, 6.858], [3.035, 1.396, 1.509], [6.195, 8.097, 8.029], [8.256, 4.704, 3.465], [7.561, 0.014, 7.195], [6.437, 4.118, 6.648], [9.209, 8.277, 7.045], [0.136, 1.022, 3.006], [6.123, 2.932, 4.148], [10.393, 8.272, 9.511], [4.722, 7.938, 4.285], [2.866, 8.62, 5.744], [1.976, 5.609, 9.17], [4.763, 0.369, 4.427], [3.491, 3.609, 2.631], [9.956, 4.649, 5.751], [3.84, 8.778, 2.042], [4.085, 4.052, 10.891], [6.691, 9.121, 0.116], [6.259, 6.461, 5.57], [0.98, 3.609, 4.2], [6.456, 8.61, 2.618], [0.543, 1.7, 0.559], [1.616, 4.71, 6.573], [8.116, 6.763, 9.952], [3.974, 3.43, 8.281], [4.095, 10.373, 10.918], [9.546, 7.761, 1.323], [1.508, 4.045, 0.681], [8.456, 7.451, 3.92], [1.572, 10.272, 9.52]], "Ti": [[0.633, 9.213, 10.621], [5.628, 4.461, 5.063]], "Zr": [[4.593, 1.867, 2.944], [1.19, 6.184, 1.342], [4.907, 8.099, 6.358], [10.963, 9.09, 6.496], [1.472, 2.633, 2.398], [10.117, 3.749, 7.605], [2.504, 3.788, 9.716], [7.687, 2.991, 2.57], [10.335, 3.486, 0.003]]}}, "structure_relaxed_by_dft": {"cubic_cell_side_angstrom": 11.026, "positions_angstrom": {"Hf": [[8.572, 8.544, 10.76], [3.04, 10.848, 5.564]], "Nb": [[2.2, 6.508, 6.297], [10.248, 0.522, 1.279], [5.429, 9.662, 1.381], [1.116, 1.052, 8.07], [6.513, 7.113, 3.81], [8.387, 1.016, 8.95], [2.58, 0.318, 0.016], [10.077, 8.046, 3.139], [6.215, 0.153, 5.729], [7.548, 5.086, 10.443], [10.077, 4.441, 3.939], [0.318, 6.574, 9.25], [5.734, 3.055, 8.047], [2.231, 3.058, 5.643], [2.784, 8.327, 3.567], [4.599, 4.803, 1.463], [9.462, 0.613, 4.151], [7.647, 9.097, 7.539]], "O": [[1.194, 7.948, 2.489], [2.362, 6.514, 4.447], [3.881, 6.458, 6.99], [1.059, 7.578, 7.481], [2.28, 10.078, 3.863], [8.337, 3.949, 0.826], [9.805, 9.967, 2.92], [5.699, 1.655, 6.71], [0.462, 3.198, 9.163], [9.957, 10.055, 0.182], [5.633, 5.502, 3.293], [1.452, 7.597, 10.882], [0.512, 2.365, 6.729], [8.257, 9.976, 9.227], [9.273, 2.488, 4.273], [6.772, 9.179, 5.738], [2.639, 1.75, 4.195], [10.49, 3.488, 2.124], [9.01, 4.082, 9.487], [4.65, 10.186, 6.647], [2.816, 1.561, 6.725], [6.674, 1.739, 9.236], [2.432, 1.597, 9.537], [3.916, 3.972, 5.394], [6.2, 5.637, 0.721], [10.786, 5.993, 3.013], [10.084, 10.799, 5.638], [10.249, 5.738, 8.112], [3.194, 6.074, 1.63], [6.311, 4.467, 9.263], [0.07, 8.218, 4.835], [8.756, 2.278, 7.63], [9.25, 1.529, 10.612], [10.48, 0.493, 8.465], [1.274, 10.328, 1.038], [5.831, 3.06, 1.725], [10.758, 5.629, 10.865], [8.661, 1.174, 2.086], [7.578, 0.384, 4.415], [5.637, 0.339, 1.991], [1.417, 10.566, 6.889], [3.033, 1.382, 1.529], [6.201, 8.105, 8.049], [8.261, 4.72, 3.463], [7.558, 0.014, 7.229], [6.436, 4.128, 6.662], [9.223, 8.291, 7.057], [0.128, 1.032, 2.992], [6.141, 2.927, 4.16], [10.417, 8.292, 9.534], [4.746, 7.943, 4.301], [2.87, 8.61, 5.758], [1.985, 5.632, 9.165], [4.765, 0.394, 4.46], [3.474, 3.611, 2.626], [9.962, 4.662, 5.756], [3.855, 8.776, 2.041], [4.077, 4.037, 10.91], [6.731, 9.165, 0.142], [6.3, 6.467, 5.571], [0.969, 3.609, 4.198], [6.464, 8.598, 2.626], [0.547, 1.702, 0.546], [1.62, 4.718, 6.567], [8.116, 6.792, 9.967], [3.958, 3.428, 8.277], [4.109, 10.401, 10.942], [9.635, 7.784, 1.307], [1.491, 4.05, 0.674], [8.486, 7.464, 3.898], [1.581, 10.266, 9.548]], "Ti": [[0.649, 9.224, 10.671], [5.636, 4.459, 5.067]], "Zr": [[4.585, 1.877, 2.967], [1.189, 6.188, 1.346], [4.927, 8.106, 6.365], [10.98, 9.103, 6.524], [1.468, 2.635, 2.395], [10.122, 3.766, 7.609], [2.498, 3.808, 9.718], [7.689, 3.01, 2.552], [10.338, 3.505, 11.025]]}}, "run_times": ["melt and quench on the learned potential PET-MAD-S 1.6 (with VASP's single points, to correct its pressure), 6 runs (99 to 102 atoms): 10,118 to 17,154 s each on 4 vCPUs (AMD EPYC).", "r²SCAN+rVV10 relaxation in VASP, 6 runs (99 to 102 atoms): 686 to 1,442 s each on 16 vCPUs (AMD EPYC, Intel Xeon).", "r²SCAN response to a field in VASP, 4 runs (99 to 102 atoms): 1,834 to 3,374 s each on 16 vCPUs (AMD EPYC, Intel Xeon).", "r²SCAN+rVV10 force constants in VASP, 4 runs (99 to 102 atoms): 685 to 3,382 s each on 16 vCPUs (AMD EPYC, Intel Xeon).", "r²SCAN+rVV10 elastic constants in VASP, 6 runs (99 to 102 atoms): 994 to 2,285 s each on 16 vCPUs (AMD EPYC, Intel Xeon).", "HSE06 levels in VASP, 4 runs (99 to 102 atoms): 248 to 470 s each on 16 vCPUs (AMD EPYC, Intel Xeon).", "r²SCAN optical spectrum in VASP, 4 runs (99 to 102 atoms): 975 to 1,398 s each on 16 vCPUs (AMD EPYC)."]}